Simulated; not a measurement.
{"formula": "MgIn2Ga4", "space_group": "Cmmm", "property": "Bader charges", "method": {"name": "r²SCAN, with Bader's analysis of the density", "program": "our DFT code", "known_error": "In our tests on over 100 crystals, our DFT code's and VASP's mean charges of an element differed by 0.01 e in the median, and by about 0.3 e at most, in perchlorates, where our DFT code's match a calculation with all the electrons."}, "notes": ["Sites are numbered by element in the order of the structure's list, and are given only where an element's atoms differ by 0.05 e or more.", "A Bader charge is not an oxidation state: in a salt it's usually smaller, and in an alloy it also counts how the atoms share the space.", "Our own script averages the atoms' charges, and gives any maximum of the density on a bond between two like atoms of a non-metal or metalloid to those atoms.", "Electrons between the atoms, as in an electride, count as an atom's unless the density has a maximum there."], "structure": {"cell": {"a": 3.932, "b": 23.292, "c": 3.134}, "sites": [["Mg", "2a", 0, 0, 0], ["In", "4j", 0, 0.3018, 0.5], ["Ga", "4i", 0, 0.1235, 0], ["Ga", "4j", 0, 0.4349, 0.5]], "relaxed_in": "r²SCAN", "starting_structure": "a calculated one from the Alexandria database"}, "values": {"mean_charges_e": {"Mg": 1.54, "In": 0.13, "Ga": -0.45}, "charges_of_unlike_sites_e": {"Ga1": -0.23, "Ga2": -0.67}, "mean_basin_volumes_Å3": {"Mg": 6.5, "In": 25.0, "Ga": 21.7}}, "ground_state": {"method": "r²SCAN", "program": "our DFT code", "energy_above_hull_meV_per_atom": 86, "magnetic_order": "none"}, "run_times": {"this_property": ["Our DFT code, r²SCAN single point with Bader charges (7 atoms, 720 k-points): 32 s on 4 vCPUs (AMD EPYC)."]}}